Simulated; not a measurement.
{"formula": "Ti2Pt2InSb", "space_group": "I-42d", "property": "dielectric response", "method": {"name": "r²SCAN perturbation theory, at 0 K", "program": "dft"}, "notes": ["In our tests on crystals that have gaps under 1.5 eV and no Pb or Bi, the electronic permittivity was up to 40% off.", "The indices and the reflectance, at normal incidence, hold well below the gap and above the vibrations, and the polarisability is by Clausius and Mossotti's relation. A single permittivity is a mean over directions, and the single index and the reflectance follow from the mean electronic permittivity. The principal indices are listed lowest first, and the birefringence is their spread.", "Tensors have x along a and y in the plane of a and b, and a Born tensor is that of the atom at its site's listed position, with a row for each direction of the field.", "The listed frequencies are harmonic, at Γ and transverse, with each degenerate set given once. Stability away from Γ wasn't calculated.", "The static permittivity is for a cell that keeps its shape, so it leaves out any part from a piezoelectric strain.", "The values leave out spin–orbit coupling.", "The remaining notes are on the crystal's structure and ground state.", "In an intermetallic compound, boride, carbide or silicide of a transition metal, the gap in r²SCAN can be too wide as well as too narrow.", "With spin–orbit coupling a gap in r²SCAN is usually too narrow, so it needn't be nearer the real one than the gap without."], "caution": "Some of these results are doubtful; see the notes after them.", "structure": {"cell": {"a": 6.185, "c": 12.414}, "sites": [["Ti", "8c", 0, 0, 0.245], ["Pt", "8d", 0.2559, 0.25, 0.125], ["In", "4a", 0, 0, 0], ["Sb", "4b", 0, 0, 0.5]], "relaxed_in": "r²SCAN", "starting_structure": "a calculated one from the Open Quantum Materials Database"}, "values": {"static_permittivity": 24.9, "electronic_permittivity": 19.2, "ionic_permittivity": 5.79, "refractive_index": 4.38, "principal_refractive_indices": [4.376, 4.377, 4.377], "birefringence": 0.001, "reflectance_below_the_gap": 0.394, "electronic_polarisability_Å3_per_formula_unit": 24.3, "static_permittivity_tensor": [[25.1, 0, 0], [0, 25.1, 0], [0, 0, 24.7]], "electronic_permittivity_tensor": [[19.2, 0, 0], [0, 19.2, 0], [0, 0, 19.2]], "born_charges_e": [{"site": "Ti", "mean": 2.8, "tensor": [[3.0, 0.39, 0], [0.5, 2.65, 0], [0, 0, 2.75]]}, {"site": "Pt", "mean": -4.29, "tensor": [[-4.32, 0, 0], [0, -4.29, -0.09], [0, -0.4, -4.25]]}, {"site": "In", "mean": 1.29, "tensor": [[1.32, 0.09, 0], [-0.09, 1.32, 0], [0, 0, 1.23]]}, {"site": "Sb", "mean": 1.69, "tensor": [[1.64, -0.16, 0], [0.16, 1.64, 0], [0, 0, 1.79]]}], "infrared_active_frequencies_cm-1": [85, 85, 99, 131, 160, 168, 179, 180, 186, 213, 215, 243, 249, 263], "permittivity_that_each_adds": [0.0, 0.0, 0.0, 0.02, 0.03, 0.06, 0.71, 1.48, 0.03, 2.34, 1.11, 0.0, 0.0, 0.02], "other_optical_frequencies_cm-1": [100, 128, 129, 131, 144, 186, 238, 238, 257], "highest_polar_longitudinal_frequency_cm-1": 263}, "ground_state": {"method": "r²SCAN", "program": "dft", "energy_above_hull_meV_per_atom": 0, "magnetic_order": "none"}, "notes_on_the_results": {"notes": ["The k-mesh may be coarse for the vibrations. It wasn't refined further, since a small error in their forces would change the static permittivity by under 4%.", "The least direct gap is only 0.92 eV in r²SCAN, whose gaps are usually too narrow, so the electronic permittivity and the figures that grow with it may be too large. In our tests r²SCAN's ε∞ was 7% above measurement in GaAs, but 29% in Cu₂O, whose band edge has d states.", "Of the 5.79 that the ions add to the mean permittivity, 2.34 comes from the vibration at 213 cm⁻¹ (kinetic energy 87% Ti), 1.48 from that at 180 cm⁻¹ (38% Sb, 37% Pt and 23% In) and 1.11 from that at 215 cm⁻¹ (85% Ti). The lowest vibration that adds 0.1 or more is at 179 cm⁻¹ (52% In and 39% Pt), and adds 0.71. The polar vibrations' mean frequency, weighted by what each adds and taken over inverse squares, is 198 cm⁻¹.", "The lowest optical vibration's kinetic energy is 63% Pt and 26% In, and the highest one's 80% Ti and 13% Sb."], "on_the_method": {"known_error": "In our tests against measurements, in r²SCAN, electronic permittivities over 5, in transition metals' compounds, were typically 16% too high (12 crystals), and static ones from 20 to 40 were 16% off (20, mostly measured at room temperature)."}}, "run_times": {"this_property": ["r²SCAN DFPT Γ-point phonons, permittivity and Born charges with their ground state (12 atoms, 5×5×5 k-mesh, further k-points of its own for the field's response): 1.8 min on 16 vCPUs (Intel Xeon)."]}}